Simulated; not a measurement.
{"formula": "Ag2GeTe3", "space_group": "Cc", "property": "surface energy and band edges", "of": {"face": "(0 0 1)", "terminations": ["1.5 Te (out of 2 Te), with Te at 0.36 Å beneath it as cut", "0.5 Te (out of 2 Te), with Ag at 2.35 Å, AgGe at 2.70 Å, Te at 3.23 Å, 2 Te at 3.59 Å and Ag at 5.96 Å beneath it as cut"]}, "method": {"name": "r²SCAN+rVV10 on a slab", "program": "dft"}, "notes": ["The cut shares one plane's atoms unevenly between the two sides, and a face that ends in a whole plane can have very different values.", "The cut breaks 5.9 Ag–Te (2.74 to 2.91 Å) and 2.0 Ge–Te (2.68 to 2.70 Å) bonds per nm², for the two new faces together.", "The slab's two sides differ, so its energy and stress are their means, and any pair of numbers is in the order of the terminations.", "The slab is bare and stoichiometric. A learned potential (PET-OMat) chose its cut and starting positions, from which r²SCAN+rVV10 relaxed it, with its middle held.", "The values leave out spin–orbit coupling.", "The remaining notes are on the crystal's structure and ground state.", "r²SCAN+rVV10 puts Cu's and Ag's filled d levels too high, so such a compound's gap is typically 0.6 to 1.1 eV too narrow, and can close.", "With spin–orbit coupling a gap in r²SCAN+rVV10 is usually too narrow, so it needn't be nearer the real one than the gap without."], "caution": "Some of these results are doubtful; see the notes after them.", "structure": {"cell": {"a": 7.511, "b": 13.495, "c": 7.538, "beta": 106.66}, "sites": [["Ag", "4a", 0, 0.0948, 0], ["Ag", "4a", 0.048, 0.2653, 0.5526], ["Ge", "4a", 0.0453, 0.4183, 0.0455], ["Te", "4a", 0.4252, 0.2384, 0.6688], ["Te", "4a", 0.4015, 0.4154, 0.1215], ["Te", "4a", 0.3971, 0.073, 0.175]], "relaxed_in": "r²SCAN+rVV10", "starting_structure": "a calculated one from the Open Quantum Materials Database", "slab": {"atoms": 72, "thickness_A": 21.7, "surface_cell": {"a": 7.72, "b": 13.13, "gamma": 91.8}}}, "values": {"mean_surface_energy_J_per_m2": null, "ionisation_energy_eV": null, "electron_affinity_eV": null}, "ground_state": {"method": "r²SCAN+rVV10", "program": "dft", "energy_above_hull_meV_per_atom": 13, "magnetic_order": "none"}, "notes_on_the_results": {"notes": ["More than 3.5 Å below the face, neighbouring atoms move 0.9 Å against each other as the slab relaxes, so it may no longer be a piece of this crystal. So its figures are unreliable, and none is given as a value.", "The remaining notes are on the crystal's structure and ground state.", "The crystal's relaxation moved far from the starting structure."], "on_the_method": {"known_error": "None applies, since it gives no value."}}, "run_times": {"this_property": ["The learned potential PET-OMat, first guess at the structure, which DFT may not use (12 atoms): 9 s on 4 vCPUs (AMD EPYC).", "The learned potential PET-OMat, screening and relaxations of candidate slabs, 4 runs (at most 128 atoms): from 81 s (1 face) to 5.7 min (14 faces) on 16 vCPUs (AMD EPYC), summing to 10 min.", "r²SCAN+rVV10 single point, 34 runs: from 15 s (24 atoms, 6 k-points, cell with vacuum) to 6.0 min (72 atoms, 28 k-points, cell with vacuum) on 16 vCPUs (AMD EPYC), summing to 57 min.", "r²SCAN+rVV10 single point, 2 runs (12 atoms, 80 k-points): 28 to 39 s each on 4 vCPUs (AMD EPYC).", "r²SCAN+rVV10 relaxation in a fixed cell, 12 runs (cell with vacuum): from 31 s (24 atoms, 9 k-points, 6 steps) to 11 min (72 atoms, 15 k-points, 12 steps) on 16 vCPUs (AMD EPYC), summing to 37 min.", "r²SCAN+rVV10 single point with band energies, 4 runs (cell with vacuum): from 84 s (36 atoms, 16 k-points, bands at 20 k-points) to 7.7 min (72 atoms, 35 k-points, bands at 17 k-points) on 16 vCPUs (AMD EPYC), summing to 12 min.", "r²SCAN+rVV10 single point with band energies, 2 runs (12 atoms, bands at 1 k-point): 21 s (36 k-points) and 27 s (4×4×4 k-mesh) on 4 vCPUs (AMD EPYC).", "HSE06 single point with band energies, 2 runs (12 atoms, 36 k-points): 72 s (bands at 5 k-points) and 81 s (bands at 4 k-points) on 16 vCPUs (AMD EPYC).", "HSE06 single point (12 atoms, 36 k-points): 2.7 min on 16 vCPUs (AMD EPYC).", "HSE06 single point, 3 runs (cell with vacuum): from 85 s (24 atoms, 6 k-points) to 15 min (48 atoms, 6 k-points) on 16 vCPUs, summing to 20 min.", "Together these used 38 vCPU-hours.", "These runs were for 8 cuts of its faces together."]}}